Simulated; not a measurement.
{"formula": "Mn2OF3", "space_group": "Cmcm", "property": "relaxed structure and formation energy", "method": {"name": "r²SCAN+U (U = 1.7 eV on Mn)", "program": "dft", "known_error": "On oxides and halides with a U in our tests, it missed measured formation enthalpies by 0.03 eV per atom and volumes by 1% on average. Its competing phases and elements may have used any of our builds. Put on one zero, their energies agreed within 0.13 meV per atom in nine of ten, but about one magnetic run in fifty ended in another state."}, "notes": ["A learned potential took the relaxation's first steps, and DFT finished it. No distortion of lower symmetry was looked for, except any that an order of spins or orbitals brings, so the crystal may be unstable against one.", "The hull is built from a list of measured and predicted phases of these elements, in the same method. Most of those were relaxed by a learned potential and then loosely by DFT, which in a few left the potential's cell as it was.", "The energies of the metals with a U, and of O₂, F₂ and Cl₂, each have a shift that is fitted to measured formation enthalpies.", "In our tests on fluorides of Cr and Co, the method favoured the metal's higher valence by about 0.2 eV per metal atom, which bears on the energy above the hull.", "A label such as Mn1 counts that element's sites, in the structure's order.", "The formation energy is relative to Mn's fitted energy, O₂'s fitted energy and F₂'s fitted energy.", "Its gap is called direct or indirect in the zone of the magnetic cell, which is twice as large as the crystal's primitive cell and folds its bands.", "In our tests on five chlorides and bromides, the gap in r²SCAN with a U was up to 1.5 eV too narrow. We have tested no fluoride, whose gap may be several eV too narrow.", "r²SCAN+U can choose the wrong magnetic order, or give one to a crystal that really has none."], "caution": "Some of these results are doubtful; see the notes after them.", "values": {"formation_energy_eV_per_atom": -2.624, "energy_above_hull_meV_per_atom": 50, "band_gap_eV": 0.48, "gap_is_direct": false, "least_direct_gap_eV": 0.62, "density_g_per_cm3": 4.2, "volume_Å3_per_atom": 12.04, "magnetic_order": "antiferromagnetic", "kind_of_order_is_decided_in_this_method": true, "net_moment_μB_per_formula_unit": 0.0, "dimensions_of_bonding": 3, "is_polar": false, "nearest_neighbours_Å": {"Mn–O": 1.9, "Mn–F": 2.02}, "neighbours": {"Mn1": "2 O at 1.90 Å and 4 F (2 at 2.05 and 2 at 2.17 Å) [MnO₂F₄ octahedron, uneven bonds, angles 77 to 103°]", "Mn2": "2 O at 1.92 Å and 4 F (2 at 2.02 and 2 at 2.12 Å) [MnO₂F₄ octahedron, angles 80 to 105°]", "Mn3": "1 O at 1.98 Å and 5 F (2 at 2.07, 2 at 2.13 and 1 at 2.15 Å) [MnOF₅ octahedron, angles 84 to 98°]", "O": "3 Mn (1 at 1.90, 1 at 1.92 and 1 at 1.98 Å)", "F1, F2 and F3": "3 Mn at 2.02 to 2.17 Å"}, "shortest_distances_of_other_pairs_Å": {"Mn–Mn": 3.09}, "lowest_mixture_of_other_formulas": [{"formula": "MnF2", "space_group": "P4_2/mnm", "share_of_atoms": 0.75, "formation_energy_eV_per_atom": -2.953, "structure_is_from": "the Materials Project"}, {"formula": "MnO2", "space_group": "P4_2/mnm", "share_of_atoms": 0.25, "formation_energy_eV_per_atom": -1.836, "structure_is_from": "the Materials Project"}], "energy_above_that_mixture_meV_per_atom": 50}, "structure": {"cell": {"a": 7.009, "b": 6.683, "c": 12.338}, "sites": [["Mn", "4a", 0, 0, 0], ["Mn", "4c", 0, 0.0119, 0.25], ["Mn", "8f", 0, 0.4596, 0.6249], ["O", "8f", 0, 0.1627, 0.6262], ["F", "8e", 0.2928, 0, 0], ["F", "8f", 0, 0.2183, 0.1298], ["F", "8g", 0.1972, 0.5276, 0.25]], "relaxed_in": "r²SCAN+U (U = 1.7 eV on Mn)", "before_relaxation": {"source": "a calculated one from the Materials Project", "space_group": "Cmcm", "cell": {"a": 7.115, "b": 6.718, "c": 12.644}, "sites": [["Mn", "4a", 0, 0, 0], ["Mn", "4c", 0, 0.0007, 0.25], ["Mn", "8f", 0, 0.4689, 0.6252], ["O", "8f", 0, 0.1722, 0.6251], ["F", "8e", 0.2992, 0, 0], ["F", "8f", 0, 0.212, 0.1308], ["F", "8g", 0.1949, 0.5189, 0.25]]}}, "notes_on_the_results": {"notes": ["Through their 2 O and 4 F, Mn1 and Mn2 each share edges with 2 Mn, and corners with 8 Mn (Mn–O/F–Mn 124 to 135°). Through its 1 O and 5 F, Mn3 shares edges with 2 Mn, and corners with 8 Mn (Mn–O/F–Mn 124 to 135°).", "Another structure of this formula, one from the Materials Project in space group Imma, lies 19 meV per atom below the crystal. That structure has a formation energy of −2.643 eV per atom and 11.9 Å³ per atom, and is listed with 12 atoms in its primitive cell. On its own mesh of k-points, that structure's gap is 0.3 eV in r²SCAN+U (a full calculation may find another magnetic order, and a gap that differs by about 1 eV).", "Occupations of the d shells' natural orbitals, out of 1 for each spin, with U = 1.7 eV on Mn: Mn1, majority 1.00, 0.99 × 3, 0.57 and minority 0.20, 0.09 × 2, 0.05, 0.03; Mn2, majority 1.00 × 2, 0.99, 0.98, 0.57 and minority 0.17, 0.11, 0.06, 0.05 × 2; Mn3, majority 1.00 × 2, 0.99 × 2, 0.91 and minority 0.10, 0.08, 0.04, 0.03, 0.02.", "The electrons with a U may settle in several states, and this is the lowest that a search found in this cell."]}, "run_times": {"relaxation_and_ground_state": ["The learned potential PET-OMat, first guess at the structure, which DFT may not use (24 atoms): 10 s on 4 vCPUs (AMD EPYC).", "r²SCAN+U single point, 4 runs (spin-polarised): from 24 s (24 atoms, 32 k-points) to 71 s (48 atoms, 8 k-points, light settings) on 4 vCPUs (Intel Xeon), summing to 2.5 min.", "r²SCAN+U single point, 20 runs (spin-polarised): from 15 s (24 atoms, 100 k-points, light settings) to 78 s (96 atoms, 24 k-points, light settings) on 16 vCPUs (Intel Xeon), summing to 10 min.", "r²SCAN+U search for the lowest filling of the orbitals, 2 runs (spin-polarised, light settings): 44 s (24 atoms, 12 k-points) and 48 s (48 atoms, 4 k-points) on 4 vCPUs (Intel Xeon).", "r²SCAN+U relaxation, 6 runs (spin-polarised): from 26 s (24 atoms, 128 k-points, 2 steps) to 58 s (24 atoms, 64 k-points, 9 steps) on 16 vCPUs (Intel Xeon), summing to 4.1 min.", "r²SCAN+U single point with band energies, 3 runs (48 atoms, 64 k-points, spin-polarised): from 29 s (bands at 7 k-points) to 96 s (bands at 70 k-points) on 16 vCPUs (Intel Xeon), summing to 3.2 min.", "Together these used 5.0 vCPU-hours."]}}